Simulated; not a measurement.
{"formula": "Li2Ca3MgSi2N6", "space_group": "C2/m", "property": "Bader charges", "method": {"name": "r²SCAN, with Bader's analysis of the density", "program": "our DFT code", "known_error": "In our tests on over 100 crystals, our DFT code's and VASP's mean charges of an element differed by 0.01 e in the median, and by about 0.3 e at most, in perchlorates, where our DFT code's match a calculation with all the electrons."}, "notes": ["Sites are numbered by element in the order of the structure's list, and are given only where an element's atoms differ by 0.05 e or more.", "A Bader charge is not an oxidation state: in a salt it's usually smaller, and in an alloy it also counts how the atoms share the space.", "Our own script averages the atoms' charges, and gives any maximum of the density on a bond between two like atoms of a non-metal or metalloid to those atoms.", "The remaining notes are on the crystal's structure and ground state.", "The gap in r²SCAN is typically 20 to 30% too narrow, by our tests."], "values": {"mean_charges_e": {"Li": 0.86, "Ca": 1.48, "Mg": 1.69, "Si": 3.09, "N": -2.34}, "charges_of_unlike_sites_e": {"N1": -2.35, "N2": -2.4, "N3": -2.37, "N4": -2.28}, "mean_basin_volumes_Å3": {"Li": 3.0, "Ca": 12.2, "Mg": 5.5, "Si": 3.4, "N": 18.7}}, "structure": {"cell": {"a": 5.923, "b": 9.778, "c": 11.719, "beta": 99.65}, "sites": [["Li", "8j", 0.1744, 0.1755, 0.5594], ["Ca", "4g", 0, 0.1823, 0], ["Ca", "8j", 0.0509, 0.3232, 0.7464], ["Mg", "4i", 0.0644, 0, 0.722], ["Si", "4i", 0.3108, 0, 0.4366], ["Si", "4i", 0.3534, 0, 0.9187], ["N", "4i", 0.3394, 0, 0.0699], ["N", "4i", 0.3942, 0, 0.5916], ["N", "8j", 0.1571, 0.1441, 0.3825], ["N", "8j", 0.2341, 0.1444, 0.8512]], "relaxed_in": "r²SCAN", "starting_structure": "a calculated one from the Open Quantum Materials Database"}, "ground_state": {"method": "r²SCAN", "program": "our DFT code", "energy_above_hull_meV_per_atom": 0, "magnetic_order": "none"}, "run_times": {"this_property": ["Our DFT code, r²SCAN single point with Bader charges (28 atoms, 147 k-points): 20 s on 16 vCPUs (Intel Xeon)."]}}